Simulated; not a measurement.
{"formula": "YPd2Sn", "space_group": "Fm-3m", "property": "Mössbauer parameters", "of": {"nucleus": "119Sn"}, "method": {"name": "r²SCAN", "program": "dft", "known_error": "In our tests its isomer shifts missed 27 measured ones by 0.12 mm/s on average, and its splittings were typically a quarter off, and too large for tin(II)."}, "notes": ["The parameters are for atoms at rest. Velocities are for the γ ray of 23.87 keV.", "The isomer shift is against CaSnO₃ or SnO₂, from the density at the nucleus by a straight line that is fitted to the measured shifts of 27 sites. How well it ranks similar crystals hasn't been tested.", "The values leave out spin–orbit coupling.", "The remaining notes are on the crystal's structure and ground state.", "A real form can lie above another if it is made at high pressure or temperature. DFT can also misrank two forms, as r²SCAN puts rutile above anatase, and hcp Co above bcc."], "caution": "The crystal's structure or ground state is in some doubt; see the notes after the results.", "values": {"sites": {"Sn": {"isomer_shift_mm_per_s": 1.57, "quadrupole_splitting_mm_per_s": 0}}}, "structure": {"cell": {"a": 6.752}, "sites": [["Y", "4a", 0, 0, 0], ["Pd", "8c", 0.25, 0.25, 0.25], ["Sn", "4b", 0.5, 0.5, 0.5]], "relaxed_in": "r²SCAN", "starting_structure": "a measured one from the Crystallography Open Database"}, "ground_state": {"method": "r²SCAN", "program": "dft", "energy_above_hull_meV_per_atom": 27, "magnetic_order": "none"}, "notes_on_the_results": {"notes": ["By Löwdin's projections, Sn's valence shell holds 1.34 s and 3.03 p electrons. These counts move charge from anions to cations, so they compare only between sites with like neighbours, and to about 0.03 electron. In a few test crystals an s electron was worth about +3.6 mm/s of shift, and a p electron −0.4.", "The remaining notes are on the crystal's structure and ground state.", "The crystal lies 27 meV per atom above another structure of this formula, one built by analogy with a form of YPt₂Sn, in space group P6_3/mmc."]}, "run_times": {"this_property": ["r²SCAN single point with electric field gradients, 2 runs (4 atoms): 9 s (17×17×17 k-mesh) and 16 s (24×24×24 k-mesh) on 4 vCPUs (AMD EPYC).", "r²SCAN single point (4 atoms, 14×14×14 k-mesh): 9 s on 4 vCPUs (AMD EPYC).", "Together these used 2.3 vCPU-minutes."]}}